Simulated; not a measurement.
{"formula": "LaCeO2I2", "space_group": "P4mm", "property": "electric field gradients and quadrupole couplings", "method": {"name": "r²SCAN+rVV10", "program": "dft", "known_error": "In our tests on 74 crystals, none a known magnet or with a U, 83 quadrupole couplings lay typically 10% from the measured ones, but small ones can be far off, and in four salts with nearly degenerate d orbitals Fe's Mössbauer splittings were mostly 1.6 to 3 times too large."}, "notes": ["The gradients are for atoms at rest. Vzz is the tensor's principal value of largest size. A coupling is the size of eQVzz/h, for the isotope's tabulated quadrupole moment Q (Stone, IAEA, INDC(NDS)-0833, 2021). A site's number counts its element's sites in the structure's order.", "Spin–orbit coupling is left out, which can move the gradients at and beside Ce and I. In our tests it moved some heavy elements' by next to nothing, and Bi's in Bi₂Se₃ by over half.", "The remaining notes are on the crystal's structure and ground state.", "r²SCAN leaves the 4f electron of trivalent Ce at the Fermi level, which can make an insulator a metal. A partly filled 4f shell has several states in r²SCAN, and a calculation can end in one that is up to 0.1 eV per atom above the lowest.", "Beside the open 4f shell of trivalent Ce, Eu or Yb, the gap in r²SCAN+rVV10 usually opens at the 4f levels, and was 4 to 8 times too narrow in our tests on five oxides.", "r²SCAN+rVV10 can choose the wrong magnetic order, or give one to a crystal that really has none."], "caution": "The crystal's structure or ground state is in some doubt; see the notes after the results.", "structure": {"cell": {"a": 4.131, "c": 9.124}, "sites": [["La", "1a", 0, 0, 0], ["Ce", "1b", 0.5, 0.5, 0.2581], ["O", "2c", 0.5, 0, 0.131], ["I", "1a", 0, 0, 0.461], ["I", "1b", 0.5, 0.5, 0.7951]], "relaxed_in": "r²SCAN+rVV10", "starting_structure": "a calculated one from the Open Quantum Materials Database"}, "values": {"sites": {"La": {"Vzz_1e21_V_per_m2": 10.5, "asymmetry": 0.09, "isotope": "139La", "quadrupole_coupling_size_MHz": 52.4, "highest_NQR_line_MHz": 11.2}, "Ce": {"Vzz_1e21_V_per_m2": null}, "O": {"Vzz_1e21_V_per_m2": -0.53, "asymmetry": 0.15, "isotope": "17O", "quadrupole_coupling_size_MHz": 0.331, "highest_NQR_line_MHz": 0.099}, "I1": {"Vzz_1e21_V_per_m2": -4.79, "asymmetry": 0.33, "Vzz_axis": "along c", "isotope": "127I", "quadrupole_coupling_size_MHz": 79.7, "highest_NQR_line_MHz": 23.4}, "I2": {"Vzz_1e21_V_per_m2": -3.34, "asymmetry": 0.15, "Vzz_axis": "along c", "isotope": "127I", "quadrupole_coupling_size_MHz": 55.6, "highest_NQR_line_MHz": 16.6}}}, "ground_state": {"method": "r²SCAN+rVV10", "program": "dft", "energy_above_hull_meV_per_atom": 1, "magnetic_order": "ferromagnetic", "kind_of_order_is_decided_in_this_method": false}, "notes_on_the_results": {"notes": ["In 10²¹ V/m², Vzz comes out as +10.7 (asymmetry 0.29) at Ce. That isn't given as a value, since the f shell may be partly filled, and this calculation can't be relied on for which of its orbitals are filled.", "By Löwdin's projections, I1's p orbital along the axis of Vzz holds 1.81 electrons, and the two across it 1.77 each on average; I2's p orbital along the axis of Vzz holds 1.80 electrons, and the two across it 1.77 each on average. These counts move charge from anions to cations, so they compare only between sites with like neighbours, and to about 0.03 electron. In our tests an imbalance of under 0.2 electron followed the gradient poorly.", "The gradients are those of the magnetic state, whose order, uneven filling of the orbitals or slight distortion can give a site a gradient or an asymmetry that the structure's symmetry forbids. Where it makes a site's atoms differ, the largest is given. Vzz runs from −0.53 to +0.45 at O. An NQR line leaves out the hyperfine field of that order, which would split it.", "The remaining notes are on the crystal's structure and ground state.", "The magnetic order is undecided, since the lowest states are too close to rank with confidence."]}, "run_times": {"this_property": ["r²SCAN+rVV10 single point with electric field gradients (6 atoms, 252 k-points, spin-polarised): 2.0 min on 4 vCPUs (Intel Xeon).", "r²SCAN+rVV10 single point (6 atoms, 252 k-points, spin-polarised): 2.1 min on 4 vCPUs (Intel Xeon).", "Together these used 16 vCPU-minutes."]}}